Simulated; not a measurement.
{"formula": "SrMnRuP2", "space_group": "I-4m2", "property": "relaxed structure and formation energy", "method": {"name": "r²SCAN", "program": "dft", "known_error": "On magnetic metals in our tests, it missed measured formation enthalpies by 0.08 eV per atom and volumes by 2% on average. Its competing phases and elements may have used any of our builds. Put on one zero, their energies agreed within 0.13 meV per atom in nine of ten, but about one magnetic run in fifty ended in another state."}, "notes": ["A learned potential took the relaxation's first steps, and DFT finished it. No distortion of lower symmetry was looked for, except any that an order of spins or orbitals brings, so the crystal may be unstable against one.", "The hull is built from a list of measured and predicted phases of these elements, in the same method. Most of those were relaxed by a learned potential and then loosely by DFT, which in a few left the potential's cell as it was.", "In our tests the cohesive energies of 22 transition metals missed by 0.4 eV per atom on average, and a compound carries its elements' errors in proportion.", "The states at the Fermi level are averaged over about 0.1 eV.", "Our list of phases has no other structure of this formula, so none was compared.", "r²SCAN can give a metal moments that are too large, or that the real one lacks, and can choose the wrong order."], "caution": "Some of these results are doubtful; see the notes after them.", "values": {"formation_energy_eV_per_atom": -0.92, "energy_above_hull_meV_per_atom": 100, "cohesive_energy_eV_per_atom": 4.54, "band_gap_eV": 0.0, "states_at_fermi_level_per_eV_per_atom": 0.45, "unenhanced_sommerfeld_coefficient_mJ_per_K2_per_mol_of_atoms": 1.07, "density_g_per_cm3": 5.54, "volume_Å3_per_atom": 18.32, "magnetic_order": "antiferromagnetic", "kind_of_order_is_decided_in_this_method": false, "net_moment_μB_per_formula_unit": 0.0, "dimensions_of_bonding": 3, "is_polar": false, "nearest_neighbours_Å": {"Mn–P": 2.34, "Ru–P": 2.34, "Sr–P": 3.25}, "neighbours": {"Sr": "8 P at 3.25 Å [SrP₈ cube]", "Mn": "4 P at 2.34 Å and 4 Ru at 2.77 Å [MnP₄ tetrahedron, angles 107 to 114°]", "Ru": "4 P at 2.34 Å and 4 Mn at 2.77 Å [RuP₄ tetrahedron, angles 107 to 114°]", "P": "2 Mn at 2.34 Å, 2 Ru at 2.34 Å and 4 Sr at 3.25 Å"}, "shortest_distances_of_other_pairs_Å": {"Sr–Mn": 3.57, "Sr–Ru": 3.57, "Sr–Sr": 3.92, "Mn–Mn": 3.92, "Ru–Ru": 3.92}, "lowest_mixture_of_other_formulas": [{"formula": "SrMn2P2", "space_group": "I4/mmm", "share_of_atoms": 0.5, "formation_energy_eV_per_atom": -0.997, "structure_is_by_analogy": true}, {"formula": "SrRu2P2", "space_group": "I4/mmm", "share_of_atoms": 0.5, "formation_energy_eV_per_atom": -1.045, "structure_is_from": "the Materials Project"}], "energy_above_that_mixture_meV_per_atom": 100}, "structure": {"cell": {"a": 3.921, "c": 11.912}, "sites": [["Sr", "2a", 0, 0, 0], ["Mn", "2c", 0, 0.5, 0.25], ["Ru", "2d", 0, 0.5, 0.75], ["P", "4e", 0, 0, 0.3573]], "relaxed_in": "r²SCAN", "before_relaxation": {"source": "a calculated one from the Open Quantum Materials Database", "space_group": "I-4m2", "cell": {"a": 3.906, "c": 11.854}, "sites": [["Sr", "2a", 0, 0, 0], ["Mn", "2c", 0, 0.5, 0.25], ["Ru", "2d", 0, 0.5, 0.75], ["P", "4e", 0, 0, 0.3559]]}}, "notes_on_the_results": {"notes": ["Through its 8 P, Sr shares faces with 4 Sr, edges with 4 Sr, 4 Mn and 4 Ru, and corners with 8 Mn and 8 Ru. Through its 4 P, Mn shares edges with 4 Sr and 4 Ru, and corners with 8 Sr and 4 Mn (Mn–P–Mn 114°). Through its 4 P, Ru shares edges with 4 Sr and 4 Mn, and corners with 8 Sr and 4 Ru (Ru–P–Ru 114°).", "The formation energy is relative to fcc Sr (ferromagnetic in r²SCAN, unlike the real metal; the moments lower that metal by about 8 meV per Sr atom), antiferromagnetic δ-Mn (lower in r²SCAN than its usual form), hcp Ru and black P (measured enthalpies usually start from red P or else from white P, which lies higher).", "The magnetic order is undecided, since the lowest states are too close to rank with confidence.", "In its magnetic order, a distortion strains the crystal by up to 0.5% and shifts atoms by up to 0.03 Å, which is averaged out in the structure that is given."]}, "run_times": {"relaxation_and_ground_state": ["The learned potential PET-OMat, first guess at the structure, which DFT may not use (5 atoms): 11 s on 4 vCPUs (AMD EPYC).", "r²SCAN single point (5 atoms, 100 k-points, spin-polarised): 15 s on 4 vCPUs (AMD EPYC).", "r²SCAN relaxation, 4 runs (5 atoms): from 13 s (400 k-points, spin-polarised, 2 steps) to 20 s (400 k-points, spin-polarised, 6 steps) on 4 vCPUs (AMD EPYC), summing to 63 s.", "r²SCAN relaxation, 2 runs (spin-polarised): 22 s (10 atoms, 225 k-points, 6 steps) and 65 s (20 atoms, 120 k-points, 5 steps) on 16 vCPUs (AMD EPYC).", "r²SCAN single point, 7 runs: from 6 s (5 atoms, 512 k-points, light settings) to 29 s (10 atoms, 256 k-points, spin-polarised, light settings) on 4 vCPUs (AMD EPYC), summing to 2.0 min.", "r²SCAN single point, 5 runs (spin-polarised): from 14 s (10 atoms, 288 k-points, light settings) to 93 s (20 atoms, 400 k-points) on 16 vCPUs (AMD EPYC), summing to 3.0 min.", "r²SCAN single point with band energies (10 atoms, 800 k-points, bands at 314 k-points, spin-polarised): 65 s on 16 vCPUs (AMD EPYC).", "Together these used 1.7 vCPU-hours."]}}